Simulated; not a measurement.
{"formula": "IrS2", "space_group": "Pnma", "property": "an insulator's quasiparticle gap, as photoemission measures it", "method": {"name": "a repeat of G₀W₀, starting from the crystal as relaxed in r²SCAN", "program": "VASP 6.6.1", "settings": {"start": "r²SCAN"}, "as_run": ["G₀W₀ was repeated only on a coarser k-mesh and with the smaller bases, with no estimate of the repeat's own error. The corrections for finer meshes and for the largest basis are our DFT code's in both results, and are unchecked."], "by_quantity": ["band gap, least direct gap: G₀W₀ from r²SCAN"], "the_first_calculation_in_general": "One step of many-body perturbation theory corrects a starting functional's band edges for screened exchange and correlation. Excitons, phonons and spin–orbit coupling, which usually lower absorption edges, are left out. Started from r²SCAN it averaged 0.1 eV above 24 simple solids' measured gaps, and started from HSE06 0.3, scattering by 0.2. From r²SCAN, shallow filled d levels left gaps too narrow, by 1.4 eV in CuCl and 0.5 in ZnO, probably partly because our basis is incomplete. Our DFT code calculates the quasiparticle levels. Our own scripts extrapolate them in plane waves and k-points, interpolate the corrections onto the crystal's denser bands, and for heavy atoms may estimate spin–orbit coupling from its effect in r²SCAN."}, "caution": "Some of these results are doubtful; see the notes after them.", "structure": {"cell": {"a": 19.947, "b": 3.58, "c": 5.655}, "sites": [["Ir", "4c", 0.0773, 0.25, 0.0733], ["Ir", "4c", 0.3039, 0.25, 0.0588], ["S", "4c", 0.1236, 0.25, 0.4531], ["S", "4c", 0.2633, 0.25, 0.6793], ["S", "4c", 0.3591, 0.25, 0.4366], ["S", "4c", 0.4914, 0.25, 0.7232]], "relaxed_in": "r²SCAN", "starting_structure": "a measured one from the Crystallography Open Database"}, "values": {"band_gap_by_G₀W₀_from_r²SCAN_in_eV": 1.02, "least_direct_gap_by_G₀W₀_from_r²SCAN_in_eV": 1.13, "excess_of_the_least_direct_gap_over_the_band_gap_by_G₀W₀_from_r²SCAN_in_eV": 0.11}, "notes_on_the_results": {"notes": ["VASP repeated G₀W₀ from r²SCAN on the ground state's structure, with its own PAW files, on 4 k-points. A band edge lies off that mesh, so the two codes are taken to differ there as they do on it. VASP also repeated the runs that extrapolate the basis, up to a cutoff of 165 eV in the screening, on a coarse mesh. The corrections for finer meshes and higher cutoffs are our DFT code's.", "Band gap by G₀W₀: 1.02 eV with VASP's runs in place of those of our DFT code, against 1.01 from our DFT code alone. The least direct gap is 1.13 eV, against 1.11.", "G₀W₀ was repeated only on a coarser k-mesh and with the smaller bases, with no estimate of the repeat's own error. The corrections for finer meshes and for the largest basis are our DFT code's in both results, and are unchecked."]}, "run_times": {"this_calculation": ["VASP, G₀W₀@r²SCAN quasiparticle energies with their ground state, 2 runs (24 atoms, 4 k-points): 26 min (1,040 bands, 100 eV screening cutoff) and 26 min (1,104 bands, 105 eV screening cutoff) on 16 vCPUs (Intel Xeon).", "VASP, G₀W₀@r²SCAN quasiparticle energies with their ground state (24 atoms, 4 k-points, 2,040 bands, 165 eV screening cutoff): 41 min on 60 vCPUs (AMD EPYC).", "Together these used 55 vCPU-hours."]}}